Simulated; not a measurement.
{"formula": "Sc2Se", "space_group": "C2/m", "property": "relaxed structure and formation energy", "method": {"name": "r²SCAN", "program": "dft", "known_error": "On compounds other than oxides and halides in our tests, it missed measured formation enthalpies by 0.06 eV per atom and volumes by 1.6% on average. Its competing phases and elements may have used any of our builds. Put on one zero, their energies agreed within 0.13 meV per atom in nine of ten, but about one magnetic run in fifty ended in another state."}, "notes": ["A learned potential took the relaxation's first steps, and DFT finished it. No distortion of lower symmetry was looked for, except any that an order of spins or orbitals brings, so the crystal may be unstable against one.", "The hull is built from a list of measured and predicted phases of these elements, in the same method. Most of those were relaxed by a learned potential and then loosely by DFT, which in a few left the potential's cell as it was.", "In our tests the cohesive energies of 22 transition metals missed by 0.4 eV per atom on average, and a compound carries its elements' errors in proportion.", "The states at the Fermi level are averaged over about 0.1 eV.", "A label such as Sc1 counts that element's sites, in the structure's order.", "The formation energy is relative to hcp Sc (ferromagnetic in r²SCAN, unlike the real metal; the moments lower that metal by about 40 meV per Sc atom) and trigonal Se."], "structure": {"cell": {"a": 10.615, "b": 3.555, "c": 7.539, "beta": 118.88}, "sites": [["Sc", "4i", 0.0654, 0, 0.3421], ["Sc", "4i", 0.3506, 0, 0.9501], ["Se", "4i", 0.3345, 0, 0.3188]], "relaxed_in": "r²SCAN", "before_relaxation": {"source": "a calculated one from the Alexandria database", "space_group": "C2/m", "cell": {"a": 10.626, "b": 3.558, "c": 7.552, "beta": 118.86}, "sites": [["Sc", "4i", 0.0683, 0, 0.3448], ["Sc", "4i", 0.3509, 0, 0.95], ["Se", "4i", 0.3356, 0, 0.3182]]}}, "values": {"formation_energy_eV_per_atom": -1.119, "energy_above_hull_meV_per_atom": 105, "cohesive_energy_eV_per_atom": 4.65, "band_gap_eV": 0.0, "states_at_fermi_level_per_eV_per_atom": 0.66, "unenhanced_sommerfeld_coefficient_mJ_per_K2_per_mol_of_atoms": 1.55, "density_g_per_cm3": 4.5, "volume_Å3_per_atom": 20.76, "magnetic_order": "none", "dimensions_of_bonding": 3, "is_polar": false, "nearest_neighbours_Å": {"Sc–Se": 2.7}, "neighbours": {"Sc1": "5 Se (2 at 2.86, 1 at 2.95 and 2 at 2.96 Å) and 7 Sc at 3.25 to 3.56 Å", "Sc2": "3 Se (2 at 2.70 and 1 at 2.87 Å) and 9 Sc at 2.88 to 3.56 Å", "Se": "8 Sc at 2.70 to 2.96 Å"}, "lowest_mixture_of_other_formulas": [{"formula": "ScSe", "space_group": "P6_3/mmc", "share_of_atoms": 0.667, "formation_energy_eV_per_atom": -1.836, "structure_is_by_analogy": true}, {"formula": "Sc", "share_of_atoms": 0.333}], "energy_above_that_mixture_meV_per_atom": 105}, "notes_on_the_results": {"notes": ["Through its 5 Se, Sc1 shares a face with 1 Sc, edges with 8 Sc, and corners with 15 Sc (Sc–Se–Sc 68 to 154°). Through its 3 Se, Sc2 shares edges with 4 Sc, and corners with 13 Sc (Sc–Se–Sc 68 to 154°).", "Another structure of this formula, one built by analogy with a form of Sc₂Te, in space group Pnma, lies 79 meV per atom below the crystal. That structure has a formation energy of −1.198 eV per atom and 20.5 Å³ per atom, and is listed with 36 atoms in its primitive cell. On its own mesh of k-points, that structure's gap is zero in r²SCAN (a full calculation may find another magnetic order, and a gap that differs by about 1 eV).", "The ScSe in the mixture lies 33 meV per atom below a measured form, which is in space group Fm-3m (COD 1537916).", "No lower state came from starting with parallel or opposed spins."]}, "run_times": {"relaxation_and_ground_state": ["The learned potential PET-MAD, first guess at the structure, which DFT may not use (6 atoms): 13 s on 4 vCPUs (AMD EPYC).", "r²SCAN single point, 9 runs (6 atoms): from 6 s (288 k-points, light settings) to 22 s (288 k-points, spin-polarised, light settings) on 4 vCPUs (AMD EPYC), summing to 1.7 min.", "r²SCAN single point, 4 runs (12 atoms, 144 k-points, spin-polarised, light settings): 11 to 21 s each on 16 vCPUs (AMD EPYC), summing to 62 s.", "r²SCAN relaxation (6 atoms, 300 k-points, 6 steps): 10 s on 16 vCPUs (AMD EPYC).", "r²SCAN single point with band energies (6 atoms, 432 k-points, bands at 482 k-points): 10 s on 16 vCPUs (AMD EPYC).", "Together these used 29 vCPU-minutes."]}}